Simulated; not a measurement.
{"formula": "PbZrS3", "space_group": "Pnma", "property": "phonon spectrum", "method": {"name": "harmonic phonons by finite displacements in r²SCAN", "program": "The DFT code for the forces and phonopy 4.13 for the interpolation, with our own scripts for the force constants and sums", "known_error": "In our tests of r²SCAN on insulators without moments, the highest optical frequency at Γ, without any longitudinal shift, was typically 1.3% from the measured one (91 crystals) and the entropy at 298 K 1.2% (62), with nine in ten within about 6 and 4%, but one soft polar mode was 30% too low."}, "notes": ["The force constants are from frozen waves at 8 distinct wavevectors, on a superlattice that is at least 7 Å across.", "The LO–TO splitting is from Born charges and ε∞ found by perturbation theory with r²SCAN.", "The optical frequencies at Γ are without the shift of the longitudinal modes.", "On a superlattice under 10 Å across the displacements may be off by 5% or more, since it has few of the long waves on which they rest.", "The sums over the modes are given whether or not the crystal survives to each temperature, and leave out anharmonicity and thermal expansion.", "An instability between the calculated wavevectors could be missed, as could a weak one to a uniform strain.", "The Debye temperature is that of a Debye spectrum with the same mean frequency, and can lie far from the usual one, which rests on the sound waves.", "The dispersion's lines are in the reciprocal axes of the conventional cell, and run from Γ up to the wave that doubles the primitive cell. A point with * is interpolated, which is least sure for the lowest branches, and can make a real mode imaginary. At ζ = 0 the longitudinal modes have their shift for that direction. On a superlattice under 10 Å across, a low mode with * can be off by half or more, as one was in our test of HfVGe.", "Wavevectors q are in the reciprocal axes of the conventional cell.", "The vibrations are calculated without spin–orbit coupling, which can shift them with such heavy atoms."], "caution": "The crystal's structure or ground state is in some doubt; see the notes after the results.", "values": {"has_imaginary_modes": false, "highest_frequency_cm-1": 339, "optical_frequencies_at_gamma_cm-1": [26, 26, 31, 33, 37, 38, 40, 47, 52, 57, 57, 63, 72, 73, 73, 74, 74, 97, 98, 150, 153, 154, 157, 169, 175, 184, 187, 189, 189, 204, 204, 207, 208, 217, 220, 225, 233, 234, 239, 243, 243, 258, 259, 260, 270, 276, 278, 286, 296, 297, 299, 311, 322, 323, 327, 333, 335], "highest_longitudinal_frequency_at_gamma_cm-1": 339, "frequencies_at_zone_boundary_cm-1": {"q = (0, 0, 1/2)": [18, 18, 18, 18, 29, 29, 34, 34, 39, 39, 51, 51, 57, 57, 69, 69, 74, 74, 76, 76, 101, 101, 151, 151, 156, 156, 174, 174, 188, 188, 188, 188, 204, 204, 207, 207, 220, 220, 233, 233, 236, 236, 243, 243, 258, 258, 267, 267, 274, 274, 294, 294, 306, 306, 324, 324, 329, 329, 337, 337], "q = (1/2, 0, 0)": [24, 24, 31, 31, 32, 32, 36, 36, 40, 40, 52, 52, 61, 61, 63, 63, 70, 70, 74, 74, 102, 102, 143, 143, 161, 161, 179, 179, 180, 180, 181, 181, 204, 204, 208, 208, 228, 228, 238, 238, 240, 240, 245, 245, 257, 257, 270, 270, 286, 286, 290, 290, 312, 312, 321, 321, 325, 325, 331, 331], "q = (1/2, 0, 1/2)": [28, 28, 28, 28, 31, 31, 36, 36, 38, 38, 54, 54, 61, 61, 68, 68, 70, 70, 70, 70, 101, 101, 143, 143, 161, 161, 180, 180, 180, 180, 180, 180, 204, 204, 208, 208, 229, 229, 238, 238, 240, 240, 245, 245, 258, 258, 265, 265, 288, 288, 291, 291, 307, 307, 326, 326, 327, 327, 327, 327], "q = (0, 1/2, 0)": [31, 31, 35, 35, 56, 56, 56, 56, 63, 63, 68, 68, 76, 76, 79, 79, 118, 118, 120, 120, 161, 161, 164, 164, 174, 174, 179, 179, 189, 189, 206, 206, 224, 224, 228, 228, 233, 233, 234, 234, 245, 245, 249, 249, 260, 260, 267, 267, 274, 274, 276, 276, 293, 293, 300, 300, 322, 322, 325, 325], "q = (0, 1/2, 1/2)": [31, 31, 36, 36, 56, 56, 56, 56, 63, 63, 68, 68, 76, 76, 79, 79, 119, 119, 119, 119, 161, 161, 164, 164, 175, 175, 178, 178, 189, 189, 206, 206, 226, 226, 227, 227, 231, 231, 236, 236, 246, 246, 248, 248, 261, 261, 266, 266, 273, 273, 277, 277, 292, 292, 300, 300, 323, 323, 325, 325], "q = (1/2, 1/2, 0)": [33, 33, 33, 33, 56, 56, 56, 56, 66, 66, 66, 66, 78, 78, 78, 78, 118, 118, 118, 118, 163, 163, 163, 163, 178, 178, 178, 178, 198, 198, 198, 198, 226, 226, 226, 226, 234, 234, 234, 234, 249, 249, 249, 249, 264, 264, 264, 264, 278, 278, 278, 278, 294, 294, 294, 294, 323, 323, 323, 323], "q = (1/2, 1/2, 1/2)": [33, 33, 33, 33, 56, 56, 56, 56, 66, 66, 66, 66, 79, 79, 79, 79, 118, 118, 118, 118, 162, 162, 162, 162, 178, 178, 178, 178, 198, 198, 198, 198, 227, 227, 227, 227, 233, 233, 233, 233, 249, 249, 249, 249, 262, 262, 262, 262, 278, 278, 278, 278, 295, 295, 295, 295, 323, 323, 323, 323]}, "dispersion_cm-1": {"(ζ, 0, 0)": {"ζ = 0": [0, 0, 0, 26, 26, 31, 33, 37, 38, 40, 47, 52, 57, 57, 63, 73, 73, 74, 74, 79, 98, 100, 150, 153, 154, 157, 169, 175, 184, 187, 189, 189, 204, 204, 207, 208, 220, 225, 233, 234, 239, 243, 243, 245, 258, 260, 264, 277, 279, 286, 296, 297, 299, 311, 322, 323, 326, 327, 333, 336], "ζ = 1/4*": [14, 19, 22, 27, 29, 31, 37, 37, 38, 38, 47, 54, 59, 59, 66, 68, 71, 72, 73, 78, 100, 100, 146, 148, 157, 159, 173, 177, 183, 184, 185, 186, 203, 206, 206, 208, 224, 227, 235, 235, 241, 242, 242, 246, 258, 258, 265, 275, 278, 286, 291, 296, 304, 314, 320, 323, 325, 326, 332, 333], "ζ = 1/2": [24, 24, 31, 31, 32, 32, 36, 36, 40, 40, 52, 52, 61, 61, 63, 63, 70, 70, 74, 74, 102, 102, 143, 143, 161, 161, 179, 179, 180, 180, 181, 181, 204, 204, 208, 208, 228, 228, 238, 238, 240, 240, 245, 245, 257, 257, 270, 270, 286, 286, 290, 290, 312, 312, 321, 321, 325, 325, 331, 331]}, "(0, ζ, 0)": {"ζ = 0": [0, 0, 0, 26, 26, 31, 33, 37, 38, 40, 47, 52, 57, 58, 63, 72, 73, 73, 74, 74, 97, 98, 150, 153, 157, 169, 175, 184, 187, 189, 189, 204, 204, 207, 208, 217, 220, 225, 229, 234, 239, 243, 243, 258, 259, 260, 270, 277, 279, 286, 296, 297, 299, 311, 313, 322, 323, 327, 333, 335], "ζ = 1/4*": [22, 24, 28, 30, 36, 37, 40, 44, 62, 64, 64, 66, 75, 75, 78, 87, 99, 100, 132, 133, 146, 149, 153, 156, 159, 166, 177, 180, 198, 200, 205, 212, 215, 216, 221, 222, 232, 235, 237, 239, 245, 245, 245, 252, 253, 257, 259, 274, 282, 282, 283, 284, 295, 296, 301, 308, 314, 316, 322, 322], "ζ = 1/2": [31, 31, 35, 35, 56, 56, 56, 56, 63, 63, 68, 68, 76, 76, 79, 79, 118, 118, 120, 120, 161, 161, 164, 164, 174, 174, 179, 179, 189, 189, 206, 206, 224, 224, 228, 228, 233, 233, 234, 234, 245, 245, 249, 249, 260, 260, 267, 267, 274, 274, 276, 276, 293, 293, 300, 300, 322, 322, 325, 325]}, "(0, 0, ζ)": {"ζ = 0": [0, 0, 0, 26, 27, 31, 33, 37, 38, 40, 47, 57, 57, 63, 70, 72, 73, 73, 74, 74, 97, 104, 150, 153, 154, 157, 169, 181, 184, 187, 189, 189, 204, 204, 207, 208, 217, 225, 230, 233, 234, 239, 243, 243, 258, 259, 260, 270, 278, 279, 286, 297, 299, 311, 322, 323, 327, 333, 335, 339], "ζ = 1/4*": [9, 10, 17, 23, 24, 31, 33, 37, 38, 39, 48, 57, 57, 58, 68, 72, 73, 74, 75, 75, 99, 104, 150, 153, 155, 157, 170, 178, 186, 187, 189, 189, 204, 204, 207, 207, 218, 223, 232, 233, 234, 238, 243, 243, 257, 259, 262, 271, 274, 277, 290, 296, 302, 310, 323, 324, 327, 331, 336, 338], "ζ = 1/2": [18, 18, 18, 18, 29, 29, 34, 34, 39, 39, 51, 51, 57, 57, 69, 69, 74, 74, 76, 76, 101, 101, 151, 151, 156, 156, 174, 174, 188, 188, 188, 188, 204, 204, 207, 207, 220, 220, 233, 233, 236, 236, 243, 243, 258, 258, 267, 267, 274, 274, 294, 294, 306, 306, 324, 324, 329, 329, 337, 337]}}, "density_of_states": {"bin_width_cm-1": 20, "percent_of_modes": [1, 9, 7, 10, 3, 3, 2, 3, 9, 4, 7, 9, 10, 6, 8, 5, 5]}, "mean_frequency_cm-1": 180, "mean_frequency_by_element_cm-1": {"Pb": 58, "Zr": 148, "S": 231}, "debye_temperature_of_the_mean_frequency_K": 345, "widest_gap_cm-1": 0, "zero_point_energy_meV_per_atom": 33.4, "vibrational_free_energy_meV_per_atom": {"50 K": 32, "100 K": 27, "200 K": 6, "298 K": -25, "600 K": -164, "1000 K": -407}, "vibrational_entropy_J_per_K_mol_atoms": {"50 K": 5.9, "100 K": 13.5, "200 K": 26.2, "298 K": 35.0, "600 K": 51.8, "1000 K": 64.4}, "isochoric_heat_capacity_J_per_K_mol_atoms": {"50 K": 7.6, "100 K": 14.7, "200 K": 21.2, "298 K": 23.1, "600 K": 24.5, "1000 K": 24.8}, "isochoric_specific_heat_at_298_K_J_per_g_K": 0.293, "mean_on_site_force_constant_N_per_m": {"Pb": 68, "Zr": 154, "S": 109}, "rms_displacement_along_one_axis_at_298_K_Å": {"Pb": 0.157, "Zr": 0.109, "S": 0.111}, "rms_displacement_along_one_axis_at_0_K_Å": {"Pb": 0.044, "Zr": 0.042, "S": 0.053}, "rms_displacement_by_axis_at_298_K_Å": {"Pb": {"a": 0.151, "b": 0.122, "c": 0.19}, "Zr": {"a": 0.122, "b": 0.09, "c": 0.113}, "S": {"a": 0.129, "b": 0.096, "c": 0.105}}}, "structure": {"cell": {"a": 9.239, "b": 3.801, "c": 14.027}, "sites": [["Pb", "4c", 0.026, 0.25, 0.1734], ["Zr", "4c", 0.1659, 0.25, 0.5482], ["S", "4c", 0.0084, 0.25, 0.3952], ["S", "4c", 0.1708, 0.25, 0.9897], ["S", "4c", 0.2717, 0.25, 0.714]], "relaxed_in": "r²SCAN", "starting_structure": "a measured one from the Crystallography Open Database"}, "ground_state": {"method": "r²SCAN", "program": "dft", "energy_above_hull_meV_per_atom": 0, "magnetic_order": "none"}, "notes_on_the_results": {"notes": ["The zone's boundary is listed only where a wave doubles the cell. The softest mode there has 57% of its kinetic energy on Pb, 22% on S and 21% on Zr, and moves the atoms mostly along b.", "The spectrum has no gap wider than 6 cm⁻¹.", "The remaining notes are on the crystal's structure and ground state.", "Spin–orbit coupling narrows the gap in r²SCAN little, if at all. In our tests on such compounds of Pb, Bi or Po, that gap was typically 20 to 30% narrower than HSE06's, which may itself be too wide."]}, "run_times": {"this_property": ["r²SCAN single point (20 atoms, 64 k-points): 24 s on 4 vCPUs (AMD EPYC).", "r²SCAN single point, 82 runs: from 12 s (20 atoms, 64 k-points) to 43 s (40 atoms, 32 k-points) on 16 vCPUs (AMD EPYC), summing to 39 min.", "r²SCAN DFPT permittivity and Born charges with their ground state (20 atoms, 36 k-points, further k-points of its own for the field's response): 50 s on 16 vCPUs (AMD EPYC).", "phonopy, phonon spectrum and thermal properties from given force constants (20 atoms): 3 s on 4 vCPUs (AMD EPYC).", "phonopy, phonon density of states from given force constants (20 atoms): 2 s on 4 vCPUs (AMD EPYC).", "phonopy, phonon dispersion from given force constants (20 atoms): 1 s on 4 vCPUs (AMD EPYC).", "Together these used 11 vCPU-hours."]}}